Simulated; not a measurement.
{"formula": "La4CeN5", "space_group": "I4", "property": "optical response and colour of a metal", "method": {"name": "r²SCAN", "program": "dft", "known_error": "In our tests on 21 metals, its reflectance near 633 nm missed the measured one by 4 percentage points in the median, but by 19 to 28 in copper, TiN and AuAl₂, and in an earlier test by 38 in VN."}, "notes": ["The spectrum is that of independent particles, without local fields or spin–orbit coupling. The free electrons' damping isn't calculated, but taken as 0.1 eV. The transitions between bands are smeared by 0.1 eV, and their lifetimes, which would smooth peaks and dips, are left out.", "A reflectance is a flat surface's at normal incidence, and the colour is that of its mirror reflection in daylight. They and ε are means over polarisations. The film is free-standing and has that mean ε, and the sunlight is AM1.5G. The sphere is far smaller than the wavelength, and a value for a range is a mean over photon energy.", "The lowest plasmon is taken as the first energy at which ε₁ rises through zero with an ε₂ under 2, or under 5 if that zero is sharp. The strongest peak of energy loss can lie far higher. Over 8 eV ε₁ often grazes zero, so the plasmon can be many eV wide, and another zero could have counted. Its energy hasn't been tested against measurement.", "The remaining notes are on the crystal's structure and ground state.", "r²SCAN leaves the 4f electron of trivalent Ce at the Fermi level, which can make an insulator a metal. A partly filled 4f shell has several states in r²SCAN, and a calculation can end in one that is up to 0.1 eV per atom above the lowest."], "structure": {"cell": {"a": 8.276, "c": 5.256}, "sites": [["La", "8c", 0.1023, 0.2987, 0], ["Ce", "2a", 0, 0, 0.4909], ["N", "2a", 0, 0, 0.0272], ["N", "8c", 0.094, 0.2813, 0.5009]], "relaxed_in": "r²SCAN", "starting_structure": "a calculated one from the Alexandria database"}, "values": {"unscreened_plasma_energy_of_free_electrons_eV": 2.41, "least_unscreened_plasma_energy_over_polarisations_eV": 2.27, "polarisation_of_plasmon_and_onset": "along c", "lowest_plasmon_eV": 12.06, "interband_onset_eV": null, "reflectance_percent": {"450 nm": 27, "550 nm": 26, "633 nm": 23, "650 nm": 22}, "permittivity_at_633_nm": {"ε1": 6.8, "ε2": 3.2}, "interband_ε2": {"0.5 eV": 7.8, "0.75 eV": 6.7, "1 eV": 8.9, "1.25 eV": 3.4, "1.5 eV": 1.2, "2 eV": 3.3, "3 eV": 5.3, "5 eV": 4.2}, "colour_CIELAB": {"L*": 58, "a*": -4, "b*": -2, "C*": 4}, "sunlight_absorbed_by_an_opaque_piece_percent": 71, "daylight_through_a_10_nm_film_percent": 61, "width_of_hyperbolic_range_eV": 0.0, "absorption_of_a_small_sphere_in_water_um2_per_um3": {"400 to 700 nm": 10, "700 to 1350 nm": 11}, "mean_interband_ε2_from_800_to_2500_nm": 5.7}, "ground_state": {"method": "r²SCAN", "program": "dft", "energy_above_hull_meV_per_atom": 2, "magnetic_order": "none"}, "notes_on_the_results": {"notes": ["The free electrons' plasma energy is 2.41 eV (2.3 across c and 2.7 along c). The plasmon is given for light polarised along c, where the crystal conducts best. That polarisation's ε₁ first rises through zero at 0.76 eV, but with an ε₂ of 7.1 that is too damped to count as a plasmon. The lowest zero that is sharp, or has little loss, is the plasmon at 12.06 eV.", "Up to 8 eV, the mean ε₂ of the transitions between bands has a local peak of 5.6 at 2.7 eV. For light polarised along c, the ε₂ of the transitions between bands is already over 1 at 0.3 eV, the lowest energy that is looked at, so no onset is given. A clear window, in which it stays under 1 just above the plasmon, is looked for only where the plasmon lies under 5 eV.", "Between 0.5 and 5 eV, a small sphere of it in water absorbs with its most prominent peak at 1.22 eV, where its cross-section for each volume is 22 μm² per μm³ and ε is −1.1 + 4.2i for the polarisation that absorbs most. The sphere's plasmon needs ε₁ near −3.5 and a small ε₂.", "From 0.76 eV to 0.94 eV, ε₁ is negative for one polarisation and positive for another. But to count as hyperbolic it has to be larger in size than ε₂ in both, and no such range is 0.05 eV wide. Within that stretch it comes nearest at 0.81 eV, where ε is −2.1 + 8.2i across c and 2.0 + 8.3i along c.", "Correlation, which makes the electrons of a narrow f band heavier, is left out, so the real plasma energies are probably lower. r²SCAN misplaces the f levels of La and Ce, so the transitions from or to them are unreliable."]}, "run_times": {"this_property": ["r²SCAN single point with independent-particle optics (10 atoms, 320 k-points, 80-point k-mesh for the optics, 155 bands, k·p interpolation between the k-points): 1.9 min on 4 vCPUs (Intel Xeon)."]}}